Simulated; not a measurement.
{"formula": "Li5In4", "space_group": "P-3m1", "property": "surface energy and work function", "of": {"face": "(1 0 -1 1)", "termination": "Li, with In at 0.45 Å, Li at 0.89 Å and In at 1.23 Å beneath it as cut"}, "method": {"name": "r²SCAN on a slab", "program": "dft", "known_error": "In our r²SCAN tests, work functions were 0.2 eV too low on average and up to 0.7 (37 faces of 16 crystals), and five elements' mean surface energies within 21% of measurement; compounds' are untested."}, "notes": ["The surface stress is rough: in our test on one face of a metal, it went from 0.8 to 1.9 N/m with the mesh and the thickness.", "The cut breaks 30.1 Li–In (2.86 to 3.35 Å), 10.8 Li–Li (2.88 to 2.95 Å) and 6.5 In–In (2.96 Å) bonds per nm², for the two new faces together.", "The slab is bare and stoichiometric. A learned potential (PET-OMat) chose its cut and starting positions, from which r²SCAN relaxed it. A reconstruction may have been missed, and no other thickness was tried."], "structure": {"cell": {"a": 4.765, "c": 8.831}, "sites": [["Li", "1a", 0, 0, 0], ["Li", "2d", "1/3", "2/3", 0.1202], ["Li", "2d", "1/3", "2/3", 0.4514], ["In", "2c", 0, 0, 0.3321], ["In", "2d", "1/3", "2/3", 0.7915]], "relaxed_in": "r²SCAN", "starting_structure": "a calculated one from the Materials Project", "slab": {"atoms": 27, "thickness_A": 11.2, "surface_cell": {"a": 4.77, "b": 10.03, "gamma": 76.3}}}, "values": {"surface_energy_J_per_m2": 0.75, "work_function_eV": 3.56, "tensile_surface_stress_averaged_over_directions_N_per_m": 1.3, "outer_atoms_move_out_from_slab_middle_A": {"Li": 0.2}}, "ground_state": {"method": "r²SCAN", "program": "dft", "energy_above_hull_meV_per_atom": 0, "magnetic_order": "none"}, "run_times": {"this_property": ["The learned potential PET-OMat, first guess at the structure, which DFT may not use (9 atoms): 9 s on 4 vCPUs (Intel Xeon).", "The learned potential PET-OMat, screening and relaxations of candidate slabs, 3 runs (at most 112 atoms): from 49 s (1 face) to 3.6 min (15 faces) on 16 vCPUs (AMD EPYC), summing to 5.3 min.", "r²SCAN relaxation in a fixed cell, 4 runs (cell with vacuum): from 8 s (18 atoms, 64 k-points, 4 steps) to 38 s (27 atoms, 32 k-points, 5 steps) on 16 vCPUs (Intel Xeon), summing to 1.9 min.", "r²SCAN single point, 8 runs: from 6 s (18 atoms, 144 k-points, cell with vacuum) to 45 s (36 atoms, 84 k-points, cell with vacuum) on 16 vCPUs, summing to 3.5 min.", "Together these used 2.9 vCPU-hours.", "These runs were for 4 cuts of its faces together."]}}